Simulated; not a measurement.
{"formula": "CrZrTaO6", "space_group": "P4_2nm", "property": "refractive index and optical absorption", "method": {"name": "r²SCAN+U by independent particles, moved to HSE06's gap, without excitons, local fields, phonons or spin–orbit coupling", "program": "dft", "known_error": "We have no test on magnets, and in our tests on 54 other crystals with direct gaps over 1.2 eV, it missed the refractive index measured below the gap by 3% on average."}, "notes": ["In a magnet one shift for all transitions is crude, and those within an ion's own shell, which colour many such crystals, are missing.", "The onsets share the error of HSE06's gap. In our tests on 44 magnetic insulators of 3d metals, HSE06 missed the measured gap, mostly an edge of absorption, by 0.7 eV on average, and was usually too wide.", "The remaining notes are on the crystal's structure and ground state.", "In our tests on oxides, the gap in r²SCAN with a U missed measured ones by 0.5 eV on average, and was about as often too wide as too narrow.", "r²SCAN+U can choose the wrong magnetic order, or give one to a crystal that really has none."], "caution": "Some of these results are doubtful; see the notes after them.", "structure": {"cell": {"a": 4.723, "c": 9.304}, "sites": [["Cr", "2a", 0, 0, 0], ["Zr", "2a", 0, 0, 0.3306], ["Ta", "2a", 0, 0, 0.6658], ["O", "4c", 0.1876, 0.1876, 0.833], ["O", "4c", 0.1988, 0.1988, 0.5095], ["O", "4c", 0.2008, 0.2008, 0.161]], "relaxed_in": "r²SCAN+U (U = 1 eV on Cr)", "starting_structure": "a calculated one from the Alexandria database"}, "values": {"refractive_index_at_long_wavelengths": 2.14, "electronic_permittivity": 4.6, "refractive_index_at_589_nm": 2.2, "refractive_index_at_589_nm_by_polarisation": {"across c": 2.16, "along c": 2.28}, "birefringence_at_long_wavelengths": 0.114, "birefringence_at_589_nm": 0.119, "abbe_number": 30, "onset_of_direct_absorption_at_1_per_μm_eV": 4.44, "onset_above_band_gap_eV": 0.4, "onset_of_direct_absorption_at_10_per_μm_eV": 5.21, "direct_absorption_at_589_nm_per_μm": 0, "efficiency_of_an_ideal_solar_cell_0.5_μm_thick_by_direct_absorption_percent": 0.0}, "ground_state": {"method": "r²SCAN+U", "program": "dft", "energy_above_hull_meV_per_atom": 32, "magnetic_order": "antiferromagnetic"}, "notes_on_the_results": {"notes": ["Every transition is moved up by 1.38 eV, which makes the least direct gap 4.20 eV, as in HSE06. The band gap in HSE06 is 4.04 eV, and without phonons nothing is absorbed between the two.", "The transition across r²SCAN+U's least direct gap is forbidden or nearly so: its Kane energy 2|p|²/m is under 0.01 eV. The first transition at that point whose mean Kane energy is 1 eV or more lies 1.62 eV higher.", "Some polarisation reaches 1 per μm at 4.39 eV, and at 4.57 eV all of them do, a spread of 0.18 eV. By axis, it is first reached at 4.54 eV across c and 4.40 eV along c.", "Up to 11 eV, the mean ε₂, smoothed, has a peak of 6.9 at 6.9 eV.", "The order of its spins splits polarisations that the given structure makes alike, so the spread of the onsets is unsure, and the birefringence may owe something to that order."]}, "run_times": {"this_property": ["HSE06 single point with band energies (36 atoms, 45 k-points, bands at 9 k-points, spin-polarised): 2.4 min on 32 vCPUs (AMD EPYC).", "r²SCAN+U single point with independent-particle optics, 2 runs (36 atoms, 96 k-points, spin-polarised): 96 s (1 k-point for the optics, 113 empty bands) and 56 min (155 empty bands) on 16 vCPUs (AMD EPYC).", "Together these used 17 vCPU-hours."]}}